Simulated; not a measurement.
{"formula": "Ca2Ir2Ge2C", "space_group": "C2/m", "property": "relaxed structure and formation energy", "method": {"name": "r²SCAN", "program": "dft", "known_error": "On alloys and other crystals with few anions or none in our tests, it missed measured formation enthalpies by 0.05 eV per atom and volumes by 1.5% on average. Its competing phases and elements may have used any of our builds. Put on one zero, their energies agreed within 0.13 meV per atom in nine of ten, but about one magnetic run in fifty ended in another state."}, "notes": ["A learned potential took the relaxation's first steps, and DFT finished it. No distortion of lower symmetry was looked for, except any that an order of spins or orbitals brings, so the crystal may be unstable against one.", "The values with spin–orbit coupling rest on a further run, with no atom moved. All the others leave it out.", "The hull is built from a list of measured and predicted phases of these elements, in the same method. Most of those were relaxed by a learned potential and then loosely by DFT, which in a few left the potential's cell as it was.", "In our tests the cohesive energies of 22 transition metals missed by 0.4 eV per atom on average, and a compound carries its elements' errors in proportion.", "The states at the Fermi level are averaged over about 0.1 eV.", "Our list of phases has no other structure of this formula, so none was compared."], "structure": {"cell": {"a": 11.197, "b": 4.129, "c": 7.087, "beta": 128.95}, "sites": [["Ca", "4i", 0.4354, 0, 0.7042], ["Ir", "4i", 0.1929, 0, 0.0825], ["Ge", "4i", 0.156, 0, 0.6976], ["C", "2a", 0, 0, 0]], "relaxed_in": "r²SCAN", "before_relaxation": {"source": "a calculated one from the Alexandria database", "space_group": "C2/m", "cell": {"a": 11.29, "b": 4.158, "c": 7.133, "beta": 128.86}, "sites": [["Ca", "4i", 0.4365, 0, 0.7055], ["Ir", "4i", 0.1934, 0, 0.0826], ["Ge", "4i", 0.1563, 0, 0.6957], ["C", "2a", 0, 0, 0]]}}, "values": {"formation_energy_eV_per_atom": -0.634, "energy_above_hull_meV_per_atom": 13, "cohesive_energy_eV_per_atom": 5.46, "band_gap_eV": 0.0, "states_at_fermi_level_per_eV_per_atom": 0.42, "unenhanced_sommerfeld_coefficient_mJ_per_K2_per_mol_of_atoms": 1.0, "density_g_per_cm3": 8.11, "volume_Å3_per_atom": 18.2, "magnetic_order": "none", "formation_energy_with_spin_orbit_eV_per_atom": -0.627, "band_gap_with_spin_orbit_eV": 0.0, "states_at_fermi_level_with_spin_orbit_per_eV_per_atom": 0.44, "dimensions_of_bonding": 3, "is_polar": false, "nearest_neighbours_Å": {"Ir–C": 1.85, "Ir–Ge": 2.49, "Ca–C": 2.7}, "neighbours": {"Ca": "2 C at 2.70 Å (100° apart), 5 Ge (1 at 3.10, 2 at 3.12 and 2 at 3.24 Å) and 6 Ir at 3.17 to 3.43 Å [1 more Ge at 3.81 Å]", "Ir": "1 C at 1.85 Å, 3 Ge (1 at 2.49 and 2 at 2.50 Å), 2 Ir at 3.02 Å and 6 Ca at 3.17 to 3.43 Å", "Ge": "3 Ir (1 at 2.49 and 2 at 2.50 Å), 1 Ge at 2.78 Å and 5 Ca (1 at 3.10, 2 at 3.12 and 2 at 3.24 Å) [1 more Ca at 3.81 Å]", "C": "2 Ir at 1.85 Å (180° apart) and 4 Ca at 2.70 Å [CIr₂Ca₄ octahedron, uneven bonds, angles 80 to 100°]"}, "shortest_distances_of_other_pairs_Å": {"Ca–Ca": 3.47}, "lowest_mixture_of_other_formulas": [{"formula": "Ca3Ir4Ge4", "space_group": "I-43m", "share_of_atoms": 0.524, "formation_energy_eV_per_atom": -0.747, "structure_is_from": "the Materials Project"}, {"formula": "Ca3Ir2Ge2", "space_group": "Pbcm", "share_of_atoms": 0.333, "formation_energy_eV_per_atom": -0.767, "structure_is_from": "Alexandria"}, {"formula": "C", "share_of_atoms": 0.143}], "energy_above_that_mixture_meV_per_atom": 13}, "notes_on_the_results": {"notes": ["The formation energy is relative to fcc Ca, fcc Ir, diamond Ge and graphite.", "No lower state came from starting with parallel or opposed spins."]}, "run_times": {"relaxation_and_ground_state": ["The learned potential PET-MAD, first guess at the structure, which DFT may not use (7 atoms): 18 s on 4 vCPUs (AMD EPYC).", "r²SCAN single point, 7 runs (7 atoms): from 12 s (288 k-points, light settings) to 29 s (288 k-points, spin-polarised, light settings) on 4 vCPUs (AMD EPYC), summing to 1.9 min.", "r²SCAN single point, 5 runs: from 8 s to 11 s (both of those: 14 atoms, 150 k-points, spin-polarised, light settings) on 16 vCPUs (AMD EPYC), summing to 49 s.", "r²SCAN relaxation (7 atoms, 288 k-points, 6 steps): 14 s on 16 vCPUs (AMD EPYC).", "r²SCAN single point with band energies (7 atoms, 360 k-points, bands at 482 k-points): 12 s on 16 vCPUs (AMD EPYC).", "r²SCAN single point with density of states (7 atoms, 144 k-points, 1,152-point k-mesh for the density of states): 9 s on 16 vCPUs (AMD EPYC).", "r²SCAN+SOC single point with density of states (7 atoms, 144 k-points, 1,152-point k-mesh for the density of states): 30 s on 16 vCPUs (AMD EPYC).", "Together these used 39 vCPU-minutes."]}}